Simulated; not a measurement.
{"formula": "HgGa4P4Se", "space_group": "R3m", "property": "point defect", "of": {"defect": "Ga on Hg's site"}, "method": {"name": "r²SCAN supercell at one k-point, searched from several starting structures in PBEsol, corrected for its size, and set against HSE06's band edges", "program": "VASP 6.6.1, with our DFT code for the band edges and the permittivity, and pydefect 0.10.1 for the correction"}, "notes": ["Charges from +1 to −1 were calculated, in a supercell of 70 atoms whose images lie 10.3 Å apart. There, at one mean-value k-point, away from Γ, VASP relaxed twelve defect structures with PBEsol, and then, with r²SCAN, the best at each charge that the defect held. A relaxation stops, often at its first step in the second functional, once it is predicted to gain under 4 meV more in the first or 8 meV in the second, and that gain is counted. One that runs out of steps may have up to 50 meV left. The size correction (after Kumagai and Oba) uses a static permittivity of 12.9 to 14.5 by axis.", "The remaining notes are on the crystal's structure and ground state.", "With spin–orbit coupling a gap in r²SCAN is usually too narrow, so it needn't be nearer the real one than the gap without."], "caution": "Some of these results are doubtful; see the notes after them.", "values": {"host_band_gap_eV": 1.63, "stable_charges": [1, 0, -1], "transition_levels": [{"charges": "+1/0", "above_valence_band_eV": 1.62, "below_conduction_band_eV": 0.01, "kind": "shallow donor"}, {"charges": "0/-1", "above_valence_band_eV": 1.63, "below_conduction_band_eV": 0.01}], "formation_energy_with_fermi_level_at_valence_band_top_eV": {"+1": -0.54, "0": 1.09, "-1": 2.72}, "formation_energy_with_fermi_level_in_mid_gap_eV": 0.28, "growth_for_these_energies": {"favours_the_defect": "most", "chemical_potentials_from_elements_at_0_K_eV": {"Ga": -1.04, "Hg": 0.0}, "in_equilibrium_with": ["the phases into which the crystal would decompose, in its place", "elemental Hg", "solid GaP from the Materials Project", "solid HgP₂ (structure by analogy)"]}}, "structure": {"cell": {"a": 3.904, "c": 49.27}, "sites": [["Hg", "3a", 0, 0, 0], ["Ga", "3a", 0, 0, 0.1919], ["Ga", "3a", 0, 0, 0.398], ["Ga", "3a", 0, 0, 0.5885], ["Ga", "3a", 0, 0, 0.795], ["P", "3a", 0, 0, 0.0494], ["P", "3a", 0, 0, 0.2399], ["P", "3a", 0, 0, 0.4461], ["P", "3a", 0, 0, 0.843], ["Se", "3a", 0, 0, 0.6374]], "relaxed_in": "r²SCAN", "starting_structure": "a calculated one, made by putting other elements into a structure from the Materials Project or the Crystallography Open Database and relaxing it with the learned potential PET-OMat"}, "ground_state": {"method": "r²SCAN", "program": "our DFT code", "energy_above_hull_meV_per_atom": 29, "magnetic_order": "none"}, "notes_on_the_results": {"notes": ["Aligned by the mean electrostatic potential, HSE06's valence-band top lies 0.26 eV below r²SCAN's, and its conduction-band bottom 0.20 eV above r²SCAN's, whose gap is 1.18 eV with the supercell's settings. These values leave out spin–orbit coupling, which narrows the ground state's gap by 0.11 eV. Unless it is said below, a deep level stays put while those edges move, so its depth changes by that edge's shift.", "The level (+1/0) is shallow: no deeper state of its electron was found by a search that began in PBEsol, and a hydrogen-like model with a calculated band mass of 0.13 free-electron masses binds it by under 0.01 eV.", "At a charge of +1, it has 3 Se at 2.41 Å and 1 P at 2.47 Å, where Hg had 1 P at 2.43 Å and 3 Se at 2.68 Å, and lies 0.3 Å off the site. At a charge of −1, it has 2 Se at 2.54 Å, 1 P at 2.59 Å and 2 Hg at 2.87 to 3.00 Å, where Hg had 1 P at 2.43 Å and 3 Se at 2.68 Å (of which 1 Se is now 3.39 Å away), and lies 1.3 Å off the site.", "These energies put the crystal 29 meV per atom above its competing phases of other formulas, which is within the functional's error, so it is taken as level with them, which narrows the chemical potentials' range or fixes them.", "With the Fermi level less than 0.54 eV above the valence-band top its energy is below zero, so it would form until it had pushed the Fermi level back.", "The level (0/−1) lies so near the conduction-band bottom that the charge −1 may not be stable. Only the nearest neighbours are listed, so longer bonds may be left out.", "The remaining notes are on the crystal's structure and ground state.", "Without spin–orbit coupling, a narrow gap in r²SCAN of a compound of Sb, Te, Hg or Tl can be too wide as well as too narrow."], "on_the_method": {"known_error": "This sort of defect wasn't checked systematically, but donors' levels deeper than 0.1 eV were 0.4 eV from measured ones on average, and anion vacancies' 0.6 eV; formation energies were 0.5 eV off for Schottky and Frenkel pairs, nearly all in halides, and a like calculation of neutral oxygen vacancies was 0.8 eV off."}}, "run_times": {"this_property": ["Our DFT code, r²SCAN single point (10 atoms, 49 k-points): 11 s on 4 vCPUs (AMD EPYC).", "Our DFT code, HSE06 single point with band energies (10 atoms, 100 k-points, bands at 2 k-points): 40 min on 16 vCPUs (AMD EPYC).", "Our DFT code, r²SCAN single point with band energies (10 atoms, 121 k-points, bands at 4 k-points): 13 s on 4 vCPUs (AMD EPYC).", "Our DFT code, r²SCAN DFPT Γ-point phonons, permittivity and Born charges with their ground state (10 atoms, 128 k-points, 1,024-point k-mesh for the density and further k-points of its own for the field's response): 2.3 min on 16 vCPUs (AMD EPYC).", "pydefect, finite-size charge corrections, 11 runs: 2 s each on 4 vCPUs (AMD EPYC), summing to 22 s.", "Its runs, timed or not, include those on the perfect crystal, and any on an element, but not those behind its hull of competing phases."]}}